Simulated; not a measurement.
{"formula": "Li2GeSe3", "space_group": "Cc", "property": "band gap", "method": {"name": "HSE06, without phonons or spin–orbit coupling, but for the values that name the coupling", "program": "dft", "known_error": "In our tests on 150 semiconductors to which it gave 1 to 4 eV, HSE06 missed the measured gap by 0.3 eV on average, and was up to about 1 eV too narrow in ionic ones."}, "notes": ["In our tests on 16 gaps under 4 eV, HSE06 with the coupling was 0.2 eV narrower than measured on average, and it can be 1 eV narrower in an ionic crystal."], "caution": "The crystal's structure or ground state is in some doubt; see the notes after the results.", "values": {"band_gap_eV": 2.21, "gap_type": "direct", "valence_top_at": "Γ", "conduction_bottom_at": "Γ", "least_direct_gap_eV": 2.21, "band_gap_with_spin_orbit_eV": 2.15}, "structure": {"cell": {"a": 12.416, "b": 7.095, "c": 7.492, "beta": 120.64}, "sites": [["Li", "4a", 0, 0.0592, 0], ["Li", "4a", 0.1761, 0.414, 0.5655], ["Ge", "4a", 0.3198, 0.0763, 0.0231], ["Se", "4a", 0.1398, 0.1014, 0.3926], ["Se", "4a", 0.3002, 0.395, 0.9497], ["Se", "4a", 0.4517, 0.0661, 0.404]], "relaxed_in": "r²SCAN", "starting_structure": "a calculated one from the Open Quantum Materials Database"}, "ground_state": {"method": "r²SCAN", "program": "dft", "energy_above_hull_meV_per_atom": 1, "band_gap_eV": 1.69, "magnetic_order": "none"}, "notes_on_the_results": {"notes": ["The gap with spin–orbit coupling is HSE06's, less the 0.06 eV that the coupling takes from the gap in r²SCAN on this structure.", "The remaining notes are on the crystal's structure and ground state.", "Learned potentials relaxed some other structures of this formula and put them higher, and DFT didn't calculate them, so one may still be lower."]}, "run_times": {"this_property": ["HSE06 single point with band energies (12 atoms, 36 k-points, bands at 6 k-points): 18 s on 16 vCPUs (AMD EPYC).", "r²SCAN+SOC single point with band energies (12 atoms, 36 k-points, with a search for the band edges over many further k-points): 41 s on 16 vCPUs (Intel Xeon).", "Together these used 16 vCPU-minutes.", "Of these, the runs added for a study of the band edges with spin–orbit coupling (methods run: r²SCAN+SOC) used 11 vCPU-minutes.", "A calculation may also rest on runs that weren't added for it."]}}